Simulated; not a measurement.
{"series": "A molecule breaks one of a surface atom's bonds (the etchant: H₂O; the surface: amorphous SiO₂ with 1.4 free OH per nm²; the site: 2; the bond: to *O (a back bond); the atom's end groups: (OH); the atom's bonds to the solid: 3)", "what_changes": "the proton's relay", "about": "These values are gathered from the members' own records, and the series may have further members that aren't given here. A pair of members is compared in the methods that have both. The methods disagree on it if two put it in opposite orders, each by more than any stated margin, and it's otherwise too close to tell if one is within that margin. Signs are counted likewise. A percentage is null where the mean size is within the margin. Agreement between methods doesn't show that they're right.", "quantities": [{"quantity": "the barrier from the lowest earlier minimum on the surface to the saddle, in eV", "methods_and_checks": ["Plane-wave PAW DFT on slabs in VASP 6.6.1, with no zero-point terms. A learned potential proposed the structures, r²SCAN+rVV10 converged them, and any other method is a single point on those. Where 17 saddles from the same search were set against experiments, mostly for small molecules on silicon and metals, r²SCAN+rVV10's energy from the gas was off by 0.38 eV on average (70% of their mean size), and too low in 16. Against seven measured activation energies of eliminations from silanes, halodisilanes and germanes in the gas, r²SCAN+rVV10 with zero-point terms was off by 0.18 eV on average (8%), and missed our mark on the changes between like reactions (0.28 eV off, or about 100% of their mean size). On those molecules ωB97M-V (7%) and CCSD(T) (5%) met our marks. The highest step of one atom's removal didn't predict the measured activation energies of eight whole etches of Si and SiO₂, and missed our mark. Three of those, all by halogens or their atoms, had a stage for which no path to a stable product was found, and the other five were off by 0.8 eV on average (about 80%). These checks, and any counts of repeated searches, are from calculations in our DFT code, another code. The quickest 26 of 28 steps that were searched afresh in both codes had the same sort of outcome, though in one a search found only a part of the path. Their r²SCAN+rVV10 barriers and other energies differed by a mean 0.018 eV (under 2%), and by at most 0.05 eV but for two reaction energies (0.13 and 0.28 eV), whose searches probably found different products. The other 2 weren't compared. RPBE has no dispersion term, so can put a state that dispersion binds, as it does a large adsorbed molecule, far too high. The methods' agreement is therefore also counted without it. A value “on a cluster” is a hybrid's on the slab, corrected to the named method on a cluster that is cut from it, and so isn't independent of that hybrid's."], "members": [{"member": "H₂O", "note": "Its own record lists a doubt. Its adsorbed state has a molecule bonded to another atom than the reacting one, and a rise from there includes any release of that. ", "r²SCAN+rVV10": 1.51, "HSE06-D3(BJ)": 1.57, "rev-vdW-DF2": 1.49, "RPBE": 1.75, "ωB97M-V on a cluster": 1.51}, {"member": "a group of the surface", "note": "Its own record lists a doubt. Its adsorbed state has a molecule bonded to another atom than the reacting one, and a rise from there includes any release of that. ", "r²SCAN+rVV10": 2.09, "HSE06-D3(BJ)": 2.14, "rev-vdW-DF2": 2.09, "RPBE": 2.48, "ωB97M-V on a cluster": 2.26}, {"member": "none", "note": "Its own record lists a doubt. Its adsorbed state has a molecule bonded to another atom than the reacting one, and a rise from there includes any release of that. ", "r²SCAN+rVV10": 1.08, "HSE06-D3(BJ)": 1.15, "rev-vdW-DF2": 1.05, "RPBE": 1.37, "ωB97M-V on a cluster": 1.13}], "agreement": {"margin": 0.03, "all methods but RPBE and ωB97M-V on a cluster": {"on_each_member's_sign": {"agree": 3, "disagree": 0}, "on_each_pair's_order": {"agree": 3, "disagree": 0}}, "all methods": {"on_each_member's_sign": {"agree": 3, "disagree": 0}, "on_each_pair's_order": {"agree": 3, "disagree": 0}}, "HSE06-D3(BJ) against r²SCAN+rVV10": {"on_each_member's_sign": {"agree": 3, "disagree": 0}, "on_each_pair's_order": {"agree": 3, "disagree": 0}, "mean_difference": 0.06, "mean_absolute_difference_as_percent_of_the_mean_size": 3.8, "mean_absolute_difference_in_changes_between_members_as_percent_of_their_mean_size": 2.0}, "rev-vdW-DF2 against r²SCAN+rVV10": {"on_each_member's_sign": {"agree": 3, "disagree": 0}, "on_each_pair's_order": {"agree": 3, "disagree": 0}, "mean_difference": -0.0167, "mean_absolute_difference_as_percent_of_the_mean_size": 1.1, "mean_absolute_difference_in_changes_between_members_as_percent_of_their_mean_size": 3.0}, "RPBE against r²SCAN+rVV10": {"on_each_member's_sign": {"agree": 3, "disagree": 0}, "on_each_pair's_order": {"agree": 3, "disagree": 0}, "mean_difference": 0.307, "mean_absolute_difference_as_percent_of_the_mean_size": 19.7, "mean_absolute_difference_in_changes_between_members_as_percent_of_their_mean_size": 14.9}, "ωB97M-V on a cluster against r²SCAN+rVV10": {"on_each_member's_sign": {"agree": 3, "disagree": 0}, "on_each_pair's_order": {"agree": 3, "disagree": 0}, "mean_difference": 0.0733, "mean_absolute_difference_as_percent_of_the_mean_size": 4.7, "mean_absolute_difference_in_changes_between_members_as_percent_of_their_mean_size": 16.8}}}, {"quantity": "the largest rise on the whole way from the reactants to the products, any desorption included, in eV", "methods_and_checks": ["Plane-wave PAW DFT on slabs in VASP 6.6.1, with no zero-point terms. A learned potential proposed the structures, r²SCAN+rVV10 converged them, and any other method is a single point on those. Where 17 saddles from the same search were set against experiments, mostly for small molecules on silicon and metals, r²SCAN+rVV10's energy from the gas was off by 0.38 eV on average (70% of their mean size), and too low in 16. Against seven measured activation energies of eliminations from silanes, halodisilanes and germanes in the gas, r²SCAN+rVV10 with zero-point terms was off by 0.18 eV on average (8%), and missed our mark on the changes between like reactions (0.28 eV off, or about 100% of their mean size). On those molecules ωB97M-V (7%) and CCSD(T) (5%) met our marks. The highest step of one atom's removal didn't predict the measured activation energies of eight whole etches of Si and SiO₂, and missed our mark. Three of those, all by halogens or their atoms, had a stage for which no path to a stable product was found, and the other five were off by 0.8 eV on average (about 80%). These checks, and any counts of repeated searches, are from calculations in our DFT code, another code. The quickest 26 of 28 steps that were searched afresh in both codes had the same sort of outcome, though in one a search found only a part of the path. Their r²SCAN+rVV10 barriers and other energies differed by a mean 0.018 eV (under 2%), and by at most 0.05 eV but for two reaction energies (0.13 and 0.28 eV), whose searches probably found different products. The other 2 weren't compared. RPBE has no dispersion term, so can put a state that dispersion binds, as it does a large adsorbed molecule, far too high. The methods' agreement is therefore also counted without it. A value “on a cluster” is a hybrid's on the slab, corrected to the named method on a cluster that is cut from it, and so isn't independent of that hybrid's."], "members": [{"member": "H₂O", "note": "Its own record lists a doubt. Its adsorbed state has a molecule bonded to another atom than the reacting one, and a rise from there includes any release of that. ", "r²SCAN+rVV10": 1.51, "HSE06-D3(BJ)": 1.57, "rev-vdW-DF2": 1.49, "RPBE": 1.75, "ωB97M-V on a cluster": 1.51}, {"member": "a group of the surface", "note": "Its own record lists a doubt. Its adsorbed state has a molecule bonded to another atom than the reacting one, and a rise from there includes any release of that. ", "r²SCAN+rVV10": 2.09, "HSE06-D3(BJ)": 2.14, "rev-vdW-DF2": 2.09, "RPBE": 2.48, "ωB97M-V on a cluster": 2.26}, {"member": "none", "note": "Its own record lists a doubt. Its adsorbed state has a molecule bonded to another atom than the reacting one, and a rise from there includes any release of that. ", "r²SCAN+rVV10": 1.08, "HSE06-D3(BJ)": 1.15, "rev-vdW-DF2": 1.05, "RPBE": 1.37, "ωB97M-V on a cluster": 1.13}], "agreement": {"margin": 0.03, "all methods but RPBE and ωB97M-V on a cluster": {"on_each_member's_sign": {"agree": 3, "disagree": 0}, "on_each_pair's_order": {"agree": 3, "disagree": 0}}, "all methods": {"on_each_member's_sign": {"agree": 3, "disagree": 0}, "on_each_pair's_order": {"agree": 3, "disagree": 0}}, "HSE06-D3(BJ) against r²SCAN+rVV10": {"on_each_member's_sign": {"agree": 3, "disagree": 0}, "on_each_pair's_order": {"agree": 3, "disagree": 0}, "mean_difference": 0.06, "mean_absolute_difference_as_percent_of_the_mean_size": 3.8, "mean_absolute_difference_in_changes_between_members_as_percent_of_their_mean_size": 2.0}, "rev-vdW-DF2 against r²SCAN+rVV10": {"on_each_member's_sign": {"agree": 3, "disagree": 0}, "on_each_pair's_order": {"agree": 3, "disagree": 0}, "mean_difference": -0.0167, "mean_absolute_difference_as_percent_of_the_mean_size": 1.1, "mean_absolute_difference_in_changes_between_members_as_percent_of_their_mean_size": 3.0}, "RPBE against r²SCAN+rVV10": {"on_each_member's_sign": {"agree": 3, "disagree": 0}, "on_each_pair's_order": {"agree": 3, "disagree": 0}, "mean_difference": 0.307, "mean_absolute_difference_as_percent_of_the_mean_size": 19.7, "mean_absolute_difference_in_changes_between_members_as_percent_of_their_mean_size": 14.9}, "ωB97M-V on a cluster against r²SCAN+rVV10": {"on_each_member's_sign": {"agree": 3, "disagree": 0}, "on_each_pair's_order": {"agree": 3, "disagree": 0}, "mean_difference": 0.0733, "mean_absolute_difference_as_percent_of_the_mean_size": 4.7, "mean_absolute_difference_in_changes_between_members_as_percent_of_their_mean_size": 16.8}}}, {"quantity": "the saddle's energy from the gas, in eV", "methods_and_checks": ["Plane-wave PAW DFT on slabs in VASP 6.6.1, with no zero-point terms. A learned potential proposed the structures, r²SCAN+rVV10 converged them, and any other method is a single point on those. Where 17 saddles from the same search were set against experiments, mostly for small molecules on silicon and metals, r²SCAN+rVV10's energy from the gas was off by 0.38 eV on average (70% of their mean size), and too low in 16. Against seven measured activation energies of eliminations from silanes, halodisilanes and germanes in the gas, r²SCAN+rVV10 with zero-point terms was off by 0.18 eV on average (8%), and missed our mark on the changes between like reactions (0.28 eV off, or about 100% of their mean size). On those molecules ωB97M-V (7%) and CCSD(T) (5%) met our marks. The highest step of one atom's removal didn't predict the measured activation energies of eight whole etches of Si and SiO₂, and missed our mark. Three of those, all by halogens or their atoms, had a stage for which no path to a stable product was found, and the other five were off by 0.8 eV on average (about 80%). These checks, and any counts of repeated searches, are from calculations in our DFT code, another code. The quickest 26 of 28 steps that were searched afresh in both codes had the same sort of outcome, though in one a search found only a part of the path. Their r²SCAN+rVV10 barriers and other energies differed by a mean 0.018 eV (under 2%), and by at most 0.05 eV but for two reaction energies (0.13 and 0.28 eV), whose searches probably found different products. The other 2 weren't compared. RPBE has no dispersion term, so can put a state that dispersion binds, as it does a large adsorbed molecule, far too high. The methods' agreement is therefore also counted without it. A value “on a cluster” is a hybrid's on the slab, corrected to the named method on a cluster that is cut from it, and so isn't independent of that hybrid's."], "members": [{"member": "H₂O", "note": "Its own record lists a doubt. Its adsorbed state has a molecule bonded to another atom than the reacting one, and a rise from there includes any release of that. ", "r²SCAN+rVV10": -0.49, "HSE06-D3(BJ)": -0.29, "rev-vdW-DF2": -0.3, "RPBE": 0.81, "ωB97M-V on a cluster": -0.3}, {"member": "a group of the surface", "note": "Its own record lists a doubt. Its adsorbed state has a molecule bonded to another atom than the reacting one, and a rise from there includes any release of that. ", "r²SCAN+rVV10": 0.99, "HSE06-D3(BJ)": 1.14, "rev-vdW-DF2": 1.12, "RPBE": 1.92, "ωB97M-V on a cluster": 1.22}, {"member": "none", "note": "Its own record lists a doubt. Its adsorbed state has a molecule bonded to another atom than the reacting one, and a rise from there includes any release of that. ", "r²SCAN+rVV10": -0.07, "HSE06-D3(BJ)": 0.1, "rev-vdW-DF2": 0.05, "RPBE": 0.9, "ωB97M-V on a cluster": 0.07}], "agreement": {"margin": 0.03, "all methods but RPBE and ωB97M-V on a cluster": {"on_each_member's_sign": {"agree": 2, "disagree": 1}, "on_each_pair's_order": {"agree": 3, "disagree": 0}}, "all methods": {"on_each_member's_sign": {"agree": 1, "disagree": 2}, "on_each_pair's_order": {"agree": 3, "disagree": 0}}, "HSE06-D3(BJ) against r²SCAN+rVV10": {"on_each_member's_sign": {"agree": 2, "disagree": 1}, "on_each_pair's_order": {"agree": 3, "disagree": 0}, "mean_difference": 0.173, "mean_absolute_difference_as_percent_of_the_mean_size": 33.5, "mean_absolute_difference_in_changes_between_members_as_percent_of_their_mean_size": 3.4}, "rev-vdW-DF2 against r²SCAN+rVV10": {"on_each_member's_sign": {"agree": 2, "disagree": 1}, "on_each_pair's_order": {"agree": 3, "disagree": 0}, "mean_difference": 0.147, "mean_absolute_difference_as_percent_of_the_mean_size": 28.4, "mean_absolute_difference_in_changes_between_members_as_percent_of_their_mean_size": 4.7}, "RPBE against r²SCAN+rVV10": {"on_each_member's_sign": {"agree": 1, "disagree": 2}, "on_each_pair's_order": {"agree": 3, "disagree": 0}, "mean_difference": 1.07, "mean_absolute_difference_as_percent_of_the_mean_size": 206.5, "mean_absolute_difference_in_changes_between_members_as_percent_of_their_mean_size": 25.0}, "ωB97M-V on a cluster against r²SCAN+rVV10": {"on_each_member's_sign": {"agree": 2, "disagree": 1}, "on_each_pair's_order": {"agree": 3, "disagree": 0}, "mean_difference": 0.187, "mean_absolute_difference_as_percent_of_the_mean_size": 36.1, "mean_absolute_difference_in_changes_between_members_as_percent_of_their_mean_size": 6.1}}}, {"quantity": "the adsorption energy, in eV", "methods_and_checks": ["Plane-wave PAW DFT on slabs in VASP 6.6.1, with no zero-point terms. A learned potential proposed the structures, r²SCAN+rVV10 converged them, and any other method is a single point on those. Where 17 saddles from the same search were set against experiments, mostly for small molecules on silicon and metals, r²SCAN+rVV10's energy from the gas was off by 0.38 eV on average (70% of their mean size), and too low in 16. Against seven measured activation energies of eliminations from silanes, halodisilanes and germanes in the gas, r²SCAN+rVV10 with zero-point terms was off by 0.18 eV on average (8%), and missed our mark on the changes between like reactions (0.28 eV off, or about 100% of their mean size). On those molecules ωB97M-V (7%) and CCSD(T) (5%) met our marks. The highest step of one atom's removal didn't predict the measured activation energies of eight whole etches of Si and SiO₂, and missed our mark. Three of those, all by halogens or their atoms, had a stage for which no path to a stable product was found, and the other five were off by 0.8 eV on average (about 80%). These checks, and any counts of repeated searches, are from calculations in our DFT code, another code. The quickest 26 of 28 steps that were searched afresh in both codes had the same sort of outcome, though in one a search found only a part of the path. Their r²SCAN+rVV10 barriers and other energies differed by a mean 0.018 eV (under 2%), and by at most 0.05 eV but for two reaction energies (0.13 and 0.28 eV), whose searches probably found different products. The other 2 weren't compared. RPBE has no dispersion term, so can put a state that dispersion binds, as it does a large adsorbed molecule, far too high. The methods' agreement is therefore also counted without it. A value “on a cluster” is a hybrid's on the slab, corrected to the named method on a cluster that is cut from it, and so isn't independent of that hybrid's."], "members": [{"member": "H₂O", "note": "Its own record lists a doubt. Its adsorbed state has a molecule bonded to another atom than the reacting one, and a rise from there includes any release of that. ", "r²SCAN+rVV10": -2.0, "HSE06-D3(BJ)": -1.86, "rev-vdW-DF2": -1.8, "RPBE": -0.94, "ωB97M-V on a cluster": -1.82}, {"member": "a group of the surface", "note": "Its own record lists a doubt. Its adsorbed state has a molecule bonded to another atom than the reacting one, and a rise from there includes any release of that. ", "r²SCAN+rVV10": -1.1, "HSE06-D3(BJ)": -1.0, "rev-vdW-DF2": -0.97, "RPBE": -0.56, "ωB97M-V on a cluster": -1.04}, {"member": "none", "note": "Its own record lists a doubt. Its adsorbed state has a molecule bonded to another atom than the reacting one, and a rise from there includes any release of that. ", "r²SCAN+rVV10": -1.16, "HSE06-D3(BJ)": -1.06, "rev-vdW-DF2": -1.0, "RPBE": -0.47, "ωB97M-V on a cluster": -1.06}], "agreement": {"margin": 0.03, "all methods but RPBE and ωB97M-V on a cluster": {"on_each_member's_sign": {"agree": 3, "disagree": 0}, "on_each_pair's_order": {"agree": 2, "disagree": 0, "too_close_to_tell": 1}}, "all methods": {"on_each_member's_sign": {"agree": 3, "disagree": 0}, "on_each_pair's_order": {"agree": 2, "disagree": 1}}, "HSE06-D3(BJ) against r²SCAN+rVV10": {"on_each_member's_sign": {"agree": 3, "disagree": 0}, "on_each_pair's_order": {"agree": 3, "disagree": 0}, "mean_difference": 0.113, "mean_absolute_difference_as_percent_of_the_mean_size": 8.0, "mean_absolute_difference_in_changes_between_members_as_percent_of_their_mean_size": 4.4}, "rev-vdW-DF2 against r²SCAN+rVV10": {"on_each_member's_sign": {"agree": 3, "disagree": 0}, "on_each_pair's_order": {"agree": 2, "disagree": 0, "too_close_to_tell": 1}, "mean_difference": 0.163, "mean_absolute_difference_as_percent_of_the_mean_size": 11.5, "mean_absolute_difference_in_changes_between_members_as_percent_of_their_mean_size": 7.8}, "RPBE against r²SCAN+rVV10": {"on_each_member's_sign": {"agree": 3, "disagree": 0}, "on_each_pair's_order": {"agree": 2, "disagree": 1}, "mean_difference": 0.763, "mean_absolute_difference_as_percent_of_the_mean_size": 53.8, "mean_absolute_difference_in_changes_between_members_as_percent_of_their_mean_size": 57.8}, "ωB97M-V on a cluster against r²SCAN+rVV10": {"on_each_member's_sign": {"agree": 3, "disagree": 0}, "on_each_pair's_order": {"agree": 2, "disagree": 0, "too_close_to_tell": 1}, "mean_difference": 0.113, "mean_absolute_difference_as_percent_of_the_mean_size": 8.0, "mean_absolute_difference_in_changes_between_members_as_percent_of_their_mean_size": 13.3}}}, {"quantity": "the reaction energy, in eV", "methods_and_checks": ["Plane-wave PAW DFT on slabs in VASP 6.6.1, with no zero-point terms. A learned potential proposed the structures, r²SCAN+rVV10 converged them, and any other method is a single point on those. Where 17 saddles from the same search were set against experiments, mostly for small molecules on silicon and metals, r²SCAN+rVV10's energy from the gas was off by 0.38 eV on average (70% of their mean size), and too low in 16. Against seven measured activation energies of eliminations from silanes, halodisilanes and germanes in the gas, r²SCAN+rVV10 with zero-point terms was off by 0.18 eV on average (8%), and missed our mark on the changes between like reactions (0.28 eV off, or about 100% of their mean size). On those molecules ωB97M-V (7%) and CCSD(T) (5%) met our marks. The highest step of one atom's removal didn't predict the measured activation energies of eight whole etches of Si and SiO₂, and missed our mark. Three of those, all by halogens or their atoms, had a stage for which no path to a stable product was found, and the other five were off by 0.8 eV on average (about 80%). These checks, and any counts of repeated searches, are from calculations in our DFT code, another code. The quickest 26 of 28 steps that were searched afresh in both codes had the same sort of outcome, though in one a search found only a part of the path. Their r²SCAN+rVV10 barriers and other energies differed by a mean 0.018 eV (under 2%), and by at most 0.05 eV but for two reaction energies (0.13 and 0.28 eV), whose searches probably found different products. The other 2 weren't compared. RPBE has no dispersion term, so can put a state that dispersion binds, as it does a large adsorbed molecule, far too high. The methods' agreement is therefore also counted without it. A value “on a cluster” is a hybrid's on the slab, corrected to the named method on a cluster that is cut from it, and so isn't independent of that hybrid's. A relay comes back unchanged, so it can't change this energy. Any differences here only show which forms of the surface and the product each case's search found."], "members": [{"member": "H₂O", "note": "Its own record lists a doubt. Its adsorbed state has a molecule bonded to another atom than the reacting one, and a rise from there includes any release of that. ", "r²SCAN+rVV10": -2.0, "HSE06-D3(BJ)": -1.92, "rev-vdW-DF2": -1.7, "RPBE": -1.23, "ωB97M-V on a cluster": -1.91}, {"member": "a group of the surface", "note": "Its own record lists a doubt. Its adsorbed state has a molecule bonded to another atom than the reacting one, and a rise from there includes any release of that. It's to the lowest product found, which is at another bond or site than the path. The path's own is -1.06 eV in r²SCAN+rVV10.", "r²SCAN+rVV10": -2.0, "HSE06-D3(BJ)": -1.92, "rev-vdW-DF2": -1.7, "RPBE": -1.23}, {"member": "none", "note": "Its own record lists a doubt. Its adsorbed state has a molecule bonded to another atom than the reacting one, and a rise from there includes any release of that. ", "r²SCAN+rVV10": -2.0, "HSE06-D3(BJ)": -1.92, "rev-vdW-DF2": -1.7, "RPBE": -1.23, "ωB97M-V on a cluster": -1.91}], "agreement": {"margin": 0.03, "all methods but RPBE and ωB97M-V on a cluster": {"on_each_member's_sign": {"agree": 3, "disagree": 0}, "on_each_pair's_order": {"agree": 0, "disagree": 0, "too_close_to_tell": 3}}, "all methods": {"on_each_member's_sign": {"agree": 3, "disagree": 0}, "on_each_pair's_order": {"agree": 0, "disagree": 0, "too_close_to_tell": 3}}, "HSE06-D3(BJ) against r²SCAN+rVV10": {"on_each_member's_sign": {"agree": 3, "disagree": 0}, "on_each_pair's_order": {"agree": 0, "disagree": 0, "too_close_to_tell": 3}, "mean_difference": 0.08, "mean_absolute_difference_as_percent_of_the_mean_size": 4.0, "mean_absolute_difference_in_changes_between_members_as_percent_of_their_mean_size": null}, "rev-vdW-DF2 against r²SCAN+rVV10": {"on_each_member's_sign": {"agree": 3, "disagree": 0}, "on_each_pair's_order": {"agree": 0, "disagree": 0, "too_close_to_tell": 3}, "mean_difference": 0.3, "mean_absolute_difference_as_percent_of_the_mean_size": 15.0, "mean_absolute_difference_in_changes_between_members_as_percent_of_their_mean_size": null}, "RPBE against r²SCAN+rVV10": {"on_each_member's_sign": {"agree": 3, "disagree": 0}, "on_each_pair's_order": {"agree": 0, "disagree": 0, "too_close_to_tell": 3}, "mean_difference": 0.77, "mean_absolute_difference_as_percent_of_the_mean_size": 38.5, "mean_absolute_difference_in_changes_between_members_as_percent_of_their_mean_size": null}, "ωB97M-V on a cluster against r²SCAN+rVV10": {"on_each_member's_sign": {"agree": 2, "disagree": 0}, "on_each_pair's_order": {"agree": 0, "disagree": 0, "too_close_to_tell": 1}, "mean_difference": 0.09, "mean_absolute_difference_as_percent_of_the_mean_size": 4.5, "mean_absolute_difference_in_changes_between_members_as_percent_of_their_mean_size": null}}}]}